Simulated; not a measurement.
{"formula": "SrMg3TiN4", "space_group": "I4_1/a", "property": "point defect", "of": {"defect": "La on Sr's site"}, "method": {"name": "HSE06 supercell at one k-point, with the atoms held where r²SCAN left them after a search in PBEsol, and corrected for its size", "program": "VASP 6.6.1, with our DFT code for the band gap and the permittivities, and pydefect 0.10.1 for the correction"}, "notes": ["Charges from +1 to −3 were calculated, in a supercell of 72 atoms whose images lie 10.8 Å apart. There, at one mean-value k-point, away from Γ, VASP relaxed 19 defect structures with PBEsol, and then, with r²SCAN, the best at each charge that the defect held. A relaxation stops, often at its first step in the second functional, once it is predicted to gain under 4 meV more in the first or 8 meV in the second, and that gain is counted. One that runs out of steps may have up to 50 meV left. The size correction (after Kumagai and Oba) uses a static permittivity of 15 to 22 by axis.", "This La has its usual valence at a charge of +1, so at −2 the last electrons may be trapped on the host's atoms beside it. Only the nearest neighbours are listed, so longer bonds may be left out.", "The remaining notes are on the crystal's structure and ground state.", "The gap in r²SCAN is typically 20 to 30% too narrow, by our tests."], "caution": "Some of these results are doubtful; see the notes after them.", "values": {"host_band_gap_eV": 3.59, "stable_charges": null, "transition_levels": [{"charges": "+1/0", "above_valence_band_eV": null, "below_conduction_band_eV": null}, {"charges": "0/-1", "above_valence_band_eV": null, "below_conduction_band_eV": null}, {"charges": "-1/-2", "above_valence_band_eV": null, "below_conduction_band_eV": null}]}, "structure": {"origin_choice": 2, "cell": {"a": 11.845, "c": 13.731}, "sites": [["Sr", "16f", 0.2446, 0.0042, 0.3155], ["Mg", "16f", 0.0158, 0.4021, 0.8177], ["Mg", "16f", 0.023, 0.4083, 0.5596], ["Mg", "16f", 0.0237, 0.4078, 0.0626], ["Ti", "16f", 0.0273, 0.4205, 0.31], ["N", "16f", 0.0631, 0.0862, 0.4276], ["N", "16f", 0.0657, 0.0787, 0.1943], ["N", "16f", 0.0758, 0.0759, 0.6864], ["N", "16f", 0.0848, 0.0837, 0.9422]], "relaxed_in": "r²SCAN", "starting_structure": "a guess, made by putting other elements into another crystal's structure, and relaxing or resizing it with learned potentials"}, "ground_state": {"method": "r²SCAN", "program": "our DFT code", "energy_above_hull_meV_per_atom": 0, "magnetic_order": "none"}, "notes_on_the_results": {"notes": ["VASP then ran HSE06 on six of the defect's structures and on the perfect cell, with the atoms held. Those are the states that were stable in r²SCAN or might become so, with any other spin that lay lowest in PBEsol but that neither of the two could hold, and the hybrid hasn't tested any other charge. The valence-band top is the perfect cell's highest level, moved by r²SCAN's step from its k-point to the true top, and the gap of 3.6 eV is HSE06's by our DFT code.", "The study in r²SCAN has these doubts. At a charge of 0 the electron settles on La, whose empty 4f levels r²SCAN puts too low, so that charge's energy and levels aren't settled. The hybrid ran only on its structures, so a level beside a charge of 0 isn't settled here either.", "As the Fermi level rises through the gap, the defect's charge seems to go from +1 to 0, then −1, then −2. (+1/0) isn't settled: at a charge of 0, the study in r²SCAN, with self-interaction taken out, traps its electron, and the hybrid binds it less than that study does, and by under 0.6 eV if at all, on a structure from that study. Whatever that state's energy, the charges +1 and −1 cross 3.30 eV above the valence-band top and 0.30 eV below the conduction-band bottom, so the donor level is at least that deep. (0/−1) isn't settled: at a charge of 0, the study in r²SCAN, with self-interaction taken out, traps its electron, and the hybrid binds it less than that study does, and by under 0.6 eV if at all, on a structure from that study. The charge of −1 may not be stable at all, since the state at a charge of 0 may lie lower. (−1/−2) isn't settled, and came out 3.55 eV above the valence-band top and 0.04 eV below the conduction-band bottom.", "Counting from the valence-band top, the study from r²SCAN's energies, in the same gap, has (+1/0) at 2.83 eV. That study's energy at a charge of 0 isn't plain r²SCAN's, whose self-interaction tends to spread a carrier. The trapped electron's energy is taken from its orbital, as calculated in the same structure without that carrier. Not all of that study's levels are settled.", "At a charge of +1, it has 8 N at 2.67 to 3.17 Å, 3 Mg at 3.29 to 3.36 Å and 3 Ti at 3.34 Å, where Sr had 8 N at 2.76 to 3.10 Å, 3 Mg at 3.34 Å and 3 Ti at 3.34 Å. At a charge of −1, it has 8 N at 2.61 to 3.02 Å, 3 Ti at 3.26 to 3.38 Å and 3 Mg at 3.33 to 3.46 Å, where Sr had 8 N at 2.76 to 3.10 Å, 3 Mg at 3.34 Å and 3 Ti at 3.34 Å. At a charge of −2, with one unpaired electron and 45% of the atoms' spin on one La, it has 8 N at 2.65 to 3.06 Å, 3 Ti at 3.28 to 3.38 Å and 3 Mg at 3.33 to 3.43 Å, where Sr had 8 N at 2.76 to 3.10 Å, 3 Mg at 3.34 Å and 3 Ti at 3.34 Å.", "With self-interaction taken out, the study in r²SCAN traps an electron 0.77 eV from the conduction-band bottom, at a charge of 0. Methods can differ by half an eV or more on such a carrier, even on one structure.", "Where La has a partly filled d or f shell, its levels are less sure, since its structures and spins come from semilocal functionals, and a hybrid too can misplace such a shell. That near the conduction-band bottom, and at so high a charge, (−1/−2) may not lie in the gap at all, given the error of the correction for the cell's size.", "These further numbers aren't settled. A state at a charge of 0 isn't counted, since a carrier is bound less than in r²SCAN with its self-interaction taken out. If it is counted, then by HSE06's own states, at +1, 0, −1, −2 and −3, (+1/0) lies 0.47 eV below the conduction-band bottom, and (0/−1) lies 0.13 eV below the conduction-band bottom.", "No starting structure put a second electron into the first one's distortion, so a state with two may lie lower than any here, which would deepen its level or add one.", "HSE06 often makes so wide a gap too narrow, by a few tenths of an eV or, in the widest, by over 2 eV, so levels may lie further from one edge or both than is given, and one just inside the true gap may be missed."], "on_the_method": {"known_error": "Twenty donors' levels were 0.13 eV from measured ones on average, but the eight deeper than 0.1 eV were 0.3 off and the worst 1.2."}}, "run_times": {"this_property": ["Our DFT code, r²SCAN single point (72 atoms, 16 k-points): 14 s on 16 vCPUs (Intel Xeon).", "Our DFT code, HSE06 single point with band energies (72 atoms, 2×2×2 k-mesh, bands at 2 k-points): 4.5 min on 32 vCPUs (Intel Xeon).", "Our DFT code, r²SCAN single point with band energies (72 atoms, 3×3×3 k-mesh, bands at 4 k-points): 13 s on 16 vCPUs (AMD EPYC).", "Our DFT code, r²SCAN DFPT Γ-point phonons, permittivity and Born charges with their ground state (72 atoms, 16 k-points, further k-points of its own for the field's response): 10 min on 16 vCPUs (Intel Xeon).", "pydefect, finite-size charge corrections, 31 runs: 2 to 3 s each on 4 vCPUs, summing to 67 s.", "Its runs, timed or not, include those on the perfect crystal, and the semilocal search for the defect's structures."]}}